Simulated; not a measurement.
{"formula": "C19H13N", "space_group": "C2/c", "property": "orbital make-up of the electronic states", "method": {"name": "r²SCAN+rVV10, with Löwdin's projections of the states", "program": "our DFT code", "known_error": "In our tests on 61 crystals, our DFT code and VASP agreed within 0.05 eV on a centre and 1 point on a share nine times in ten, but another choice of orbitals often changes a share by 10 to 60% of itself, and typically moves a centre by 0.1 eV, or by 0.3 for an early metal's d and 0.7 for a metal's p."}, "notes": ["Our DFT code projects the states on free atoms' orbitals, made orthogonal by Löwdin's method, and our own script averages over energy, so counts and shares are approximate.", "A shell's centre is the mean energy of the middle 80% of its filled states, over all its element's atoms, and its marks are the means around their 10% and 90% points. Its count includes its share of the bonds, so a formally empty shell has one too.", "Energies are from the valence-band top, and states are counted down to −12 eV. A shell may have gaps between its marks, so its centre is a mean and needn't be a level. Weight in a distant band can pull a mark far out, and the centre too.", "The shares of the highest filled and the lowest empty state are means over any states that are degenerate with them. Those within 0.3 eV can differ, since a flatter band nearby can outweigh that state.", "The rest of the states lies in shells that aren't named, such as most elements' outer s, or in no orbital, as between the atoms.", "The remaining notes are on the crystal's structure and ground state.", "In a crystal of molecules, the gap in r²SCAN+rVV10 was typically 35 to 45% narrower than by G₀W₀ in our tests."], "caution": "Some of these results are doubtful; see the notes after them.", "structure": {"cell": {"a": 5.991, "b": 20.713, "c": 9.946, "beta": 102.31}, "sites": [["C", "4e", 0, 0.0032, 0.25], ["C", "4e", 0, 0.7952, 0.25], ["C", "4e", 0, 0.9315, 0.25], ["C", "8f", 0.0697, 0.3273, 0.4711], ["C", "8f", 0.0715, 0.3957, 0.4704], ["C", "8f", 0.1114, 0.4296, 0.1009], ["C", "8f", 0.1156, 0.2946, 0.1012], ["C", "8f", 0.1372, 0.1055, 0.1865], ["C", "8f", 0.143, 0.0385, 0.1835], ["C", "8f", 0.1901, 0.1719, 0.8237], ["C", "8f", 0.1914, 0.1023, 0.8234], ["H", "4e", 0, 0.7427, 0.25], ["H", "8f", 0.1074, 0.4819, 0.1016], ["H", "8f", 0.1168, 0.2423, 0.1043], ["H", "8f", 0.2166, 0.3017, 0.5294], ["H", "8f", 0.2216, 0.4209, 0.526], ["H", "8f", 0.2483, 0.1332, 0.1346], ["H", "8f", 0.2576, 0.0139, 0.1297], ["N", "4e", 0, 0.1394, 0.25]], "relaxed_in": "r²SCAN+rVV10", "starting_structure": "a measured one from the Crystallography Open Database"}, "values": {"filled_shells": {"C 2p": {"electrons_per_atom": 2.8, "centre_eV": -5.21, "lower_mark_eV": -9.7, "upper_mark_eV": -1.6}, "H 1s": {"electrons_per_atom": 0.7, "centre_eV": -6.31, "lower_mark_eV": -10.2, "upper_mark_eV": -3.5}, "N 2p": {"electrons_per_atom": 3.6, "centre_eV": -4.11, "lower_mark_eV": -10.0, "upper_mark_eV": -1.4}}, "shares_within_0.3_eV_of_the_valence_band_top_percent": {"C 2p": 98, "N 2p": 1, "the rest": 1}, "shares_within_0.3_eV_of_the_conduction_band_bottom_percent": {"C 2p": 95, "N 2p": 1, "the rest": 4}, "shares_of_the_highest_filled_state_percent": {"C 2p": 98, "N 2p": 1, "the rest": 1}, "shares_of_the_lowest_empty_state_percent": {"C 2p": 96, "N 2p": 1, "the rest": 3}}, "ground_state": {"method": "r²SCAN+rVV10", "program": "our DFT code", "energy_above_hull_meV_per_atom": 174, "magnetic_order": "none"}, "notes_on_the_results": {"notes": ["What a shell has below the lowest energy that is counted, as in the 2s bands of N, O and F, is left out, so its count can be short. That limit may run through a band here, so the marks and centres of H 1s and N 2p may depend on it.", "The remaining notes are on the crystal's structure and ground state.", "Its volume ends 5% smaller than in the measured structure from which it began. The calculation leaves out thermal and zero-point expansion."]}, "run_times": {"this_property": ["Our DFT code, r²SCAN+rVV10 single point with density of states (66 atoms, 75 k-points, 600-point k-mesh for the density of states): 3.2 min on 16 vCPUs (Intel Xeon)."]}}